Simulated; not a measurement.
{"property": "how strain changes a hop's barrier", "host": "germanium", "formula": "Ge", "defect": "an interstitial Zr", "symbol": "Zr_i", "method": "Plane-wave PAW DFT, in a supercell of 256 sites with one k-point away from Γ, Gaussian smearing of 0.01 eV and no symmetry, at 0 K and without vibrations, dispersion or spin–orbit coupling. The starts are the lowest form and the highest saddle of the lowest path for long-range travel that a search with elastic bands had found in r²SCAN, without strain and with an older build. r²SCAN relaxed the atoms to 0.005 eV/Å without strain, and to 0.01 at each strain of the series. The saddle, to twice those forces, came from a minimum-mode search that tested its curvature and order once but not its ends, and was mostly followed by relaxations across that mode and our own Newton steps along it. HSE06 and PBEsol each moved the atoms again, without strain. Each method has its own lattice and elastic constants, and its cutoff's middle is 450 eV in r²SCAN, 390 eV in HSE06 and 390 eV in PBEsol. Each relaxed cell was searched for lower electronic states, with an open shell's net spin held. A strained one starts from the unstrained structure and magnetic order, so another form may come lower under strain. Dipoles come from the stress less the perfect supercell's, averaged over the defect's own symmetry. Charged formation energies have Kumagai and Oba's correction, with r²SCAN's static permittivity and its slope in the strain. Their dipoles take the band edge's own slope, in place of the program's estimated offset. A barrier is a plain difference of energies.", "known_error": "This kind missed its check against measurements. The main methods missed five measured migration volumes, all small, by 93% of their mean size on average. Only one was in a host with a gap, germanium, where r²SCAN has the right sign but over twice the size. No saddle's anisotropy was checked. A migration volume can depend on the supercell's size, mostly in oxides and Ge. In r²SCAN a larger supercell changed 13 of 77 migration volumes by over 10% and 0.5 Å³, with a median of 19% among those. Ten of them were among the 32 in oxides, and two among the five in Ge.", "definitions": "Strain and stress are positive in tension. The conventional cell's a lies along x and its b in the plane of x and y, and tensors are listed as xx, yy, zz, yz, xz and xy. The elastic dipole is minus the formation energy's slope in the strain, with the atoms' chemical potentials fixed. The relaxation volume is that energy's slope in the pressure, where 1 Å³ is 6.24 meV/GPa. It's the crystal's change of volume at a fixed number of sites. An atom's listed neighbours are only its nearest, and may leave out bonds that are over about a tenth longer. A charged defect's values depend on where its electrons go, and have the Fermi level tied to the valence band's top unless they name the conduction band. Where a strain splits either edge, dipoles and slopes take its mean. Germanium's gap and conduction edge are taken at L, as in the real crystal, though a method can put Γ lower. The barrier is the saddle's energy over the lowest form's, which needn't lie beside it, and leaves out the defect's formation. The migration dipole is the saddle's less the mean over the lowest form's orientations, and a positive migration volume means that pressure raises the barrier. Under biaxial strain the crystal is a film on the named plane with a free face, and under uniaxial stress a bar along the named direction with free sides, both by linear elasticity. Slopes are for the printed orientation under each equivalent plane or direction. The series takes at each sign the one that lowers the energy most, as if the defect could turn, and does so for the form and the saddle separately, so it gives the easiest copy of this hop, which needn't be enough for long-range travel. The barrier's slopes hold only while a strain splits the lowest form's orientations by less than kT.", "notes": ["In this host relaxation volumes, and the slopes that follow from them, depend on the supercell's size. In r²SCAN a larger supercell changed 9 of 13 tested states' relaxation volumes in this host by 12 to 36%.", "This charge needn't be the stable one at a given Fermi level."], "host_crystal": {"space_group": "Fd-3m", "a_b_c_Å": {"r²SCAN": [5.676, 5.676, 5.676], "HSE06": [5.686, 5.686, 5.686], "PBEsol": [5.676, 5.676, 5.676]}, "volume_per_atom_Å3": {"r²SCAN": 22.86, "HSE06": 22.98, "PBEsol": 22.85}, "bulk_modulus_GPa": {"r²SCAN": 72, "HSE06": 72, "PBEsol": 68}, "elastic_constants_in_r²SCAN_GPa": {"C11": 127, "C12": 44, "C44": 67}, "band_gap_eV": {"r²SCAN": 0.43, "HSE06": 0.74, "PBEsol": 0.09}, "gap_under_pressure_meV_per_GPa": {"r²SCAN": 46.5, "HSE06": 50.6, "PBEsol": 44.1}}, "lowest_form": {"charge": 2, "net_spin_μB": 2, "structure_in_r²SCAN": {"point_group_within_0.04_Å": "3m", "in_words": "One Zr lies between the sites, with 4 Ge at 2.62 to 2.69 Å and 6 Ge at 2.89 to 2.99 Å. The largest moments, in μB, are 0.70 on Zr, 0.12 on Ge, 0.12 on Ge and 0.12 on Ge.", "nearest_atoms_Å": ["Zr 0.00 0.00 0.00", "Ge -1.54 -1.44 1.54", "Ge 1.44 1.54 1.54", "Ge -1.54 1.54 -1.44", "Ge 1.55 -1.55 -1.55", "Ge 0.02 -0.02 -2.89", "Ge 0.02 -2.89 -0.02", "Ge 2.89 -0.02 -0.02", "Ge -2.99 0.02 0.02", "Ge -0.02 2.99 0.02", "Ge -0.02 0.02 2.99"]}, "Bader_charges_and_volumes_in_r²SCAN": "Zr +1.33 e and 15.8 Å³", "elastic_dipole_eV": {"r²SCAN": [11.6, 11.6, 11.6, 1.0, -1.0, -1.0], "HSE06": [10.7, 10.7, 10.7, 0.8, -0.8, -0.8], "PBEsol": [11.1, 11.1, 11.1, 1.0, -1.0, -1.0]}, "relaxation_volume_Å3": {"r²SCAN": 26.0, "HSE06": 23.8, "PBEsol": 26.1}, "relaxation_volume_with_the_Fermi_level_at_the_conduction_band_Å3": {"r²SCAN": 40.9, "HSE06": 40.1, "PBEsol": 40.2}}, "saddle": {"charge": 2, "net_spin_μB": 2, "structure_in_r²SCAN": {"point_group_within_0.04_Å": "-3m", "in_words": "One Zr lies between the sites, with 6 Ge at 2.62 Å. The largest moments, in μB, are 0.70 on Zr.", "nearest_atoms_Å": ["Zr 0.00 0.00 0.00", "Ge 2.39 -0.77 -0.77", "Ge -0.77 -0.77 2.39", "Ge 0.77 -2.39 0.77", "Ge -0.77 2.39 -0.77", "Ge 0.77 0.77 -2.39", "Ge -2.39 0.77 0.77"]}, "Bader_charges_and_volumes_in_r²SCAN": "Zr +1.35 e and 16.2 Å³", "elastic_dipole_eV": {"r²SCAN": [17.0, 17.0, 17.0, -1.3, -1.3, -1.3], "HSE06": [16.4, 16.4, 16.4, -1.3, -1.3, -1.3], "PBEsol": [16.3, 16.3, 16.3, -0.8, -0.8, -0.8]}, "relaxation_volume_Å3": {"r²SCAN": 38.0, "HSE06": 36.4, "PBEsol": 38.4}, "relaxation_volume_with_the_Fermi_level_at_the_conduction_band_Å3": {"r²SCAN": 52.9, "HSE06": 52.6, "PBEsol": 52.5}}, "hop": {"largest_moves_between_its_ends": "Zr by (-1.4, -1.4, -1.4) Å", "barrier_eV": {"r²SCAN": 1.56, "HSE06": 1.65, "PBEsol": 1.59}, "migration_dipole_eV": {"r²SCAN": [5.4, 5.4, 5.4, -1.3, -1.3, -1.3], "HSE06": [5.7, 5.7, 5.7, -1.3, -1.3, -1.3], "PBEsol": [5.2, 5.2, 5.2, -0.8, -0.8, -0.8]}, "migration_volume_Å3": {"r²SCAN": 12.0, "HSE06": 12.6, "PBEsol": 12.3}, "slopes_of_the_barrier": {"meV_per_%_of_biaxial_strain": {"(0 0 1), (0 1 0), (1 0 0)": {"r²SCAN": -70, "HSE06": -74, "PBEsol": -61}}, "meV_per_%_of_strain_under_uniaxial_stress": {"[1 1 0], [0 1 1], [1 0 1]": {"r²SCAN": -21, "HSE06": -23, "PBEsol": -21}, "[1 -1 0], [1 0 -1], [0 1 -1]": {"r²SCAN": -48, "HSE06": -49, "PBEsol": -38}}}, "classical_rates_with_an_assumed_prefactor_of_1e13_per_s": {"at_400_°C": {"log10_of_hops_per_s": {"r²SCAN": 1.3, "HSE06": 0.7, "PBEsol": 1.1}, "factor_at_1_GPa_of_pressure": {"r²SCAN": 0.27, "HSE06": 0.26, "PBEsol": 0.27}, "range_of_the_methods_in_decades": 0.7}}}, "agreement_of_the_methods": "Each of the defect's volumes and slopes has 3 methods. Of the 8 that aren't close to zero, they agree on every sign, and their range is a median 7% of the largest size.", "series_in_r²SCAN": {"hydrostatic_pressure": {"volume_change_%": [-1.5, 0.0, 1.5], "pressure_GPa": [1.12, 0.0, -1.04], "lowest_form": {"mean_distance_from_Zr_to_its_7_nearest_Ge_Å": [2.733, 2.744, 2.756]}, "saddle": {"mean_distance_from_Zr_to_its_6_nearest_Ge_Å": [2.613, 2.622, 2.632]}, "barrier_eV": [1.644, 1.562, 1.483]}, "biaxial_strain_on_(0 0 1)_unless_another_is_named": {"strain_%": [-2.0, -1.0, 0.0, 1.0, 2.0], "stress_GPa": [-3.03, -1.46, 0.0, 1.35, 2.52], "volume_change_per_unit_strain": 1.3, "lowest_form": {"mean_distance_from_Zr_to_its_7_nearest_Ge_Å": [2.727, 2.735, 2.744, 2.755, 2.766]}, "saddle": {"mean_distance_from_Zr_to_its_6_nearest_Ge_Å": [2.615, 2.616, 2.622, 2.631, 2.64]}, "barrier_eV": [1.667, 1.627, 1.562, 1.488, 1.408]}, "uniaxial_stress_along_[1 1 0]_unless_another_is_named": {"strain_%": [-1.0, 0.0, 1.0], "stress_GPa": [-1.42, 0.0, 1.34], "volume_change_per_unit_strain": 0.64, "lowest_form": {"direction": ["[1 1 0]", null, "[1 -1 0]"], "mean_distance_from_Zr_to_its_7_nearest_Ge_Å": [2.739, 2.744, 2.749]}, "saddle": {"direction": ["[1 1 0]", null, "[1 -1 0]"], "mean_distance_from_Zr_to_its_6_nearest_Ge_Å": [2.621, 2.622, 2.63]}, "barrier_eV": [1.589, 1.562, 1.524]}}, "run_times": ["r²SCAN relaxation and search for lower states of the perfect supercell, in the DFT code (256 atoms): 252 s on 32 vCPUs (AMD EPYC).", "r²SCAN relaxation and search for lower states, in the DFT code (257 atoms): 862 s on 32 vCPUs (AMD EPYC).", "r²SCAN relaxations and searches for lower states under strain of the perfect supercell, in the DFT code, 4 runs (256 atoms): 372 to 753 s each on 32 vCPUs (AMD EPYC).", "r²SCAN relaxations and searches for lower states under strain, in the DFT code (257 atoms): 4,392 s on 32 vCPUs (AMD EPYC).", "r²SCAN saddle search and search for lower states, in the DFT code (257 atoms): 4,028 s on 32 vCPUs (AMD EPYC).", "r²SCAN saddle searches and searches for lower states under strain, in the DFT code (257 atoms): 5,420 s on 32 vCPUs (AMD EPYC).", "HSE06 relaxation and search for lower states of the perfect supercell, in the DFT code (256 atoms): 84 s on one H200.", "HSE06 relaxation and search for lower states, in the DFT code (257 atoms): 103 s on one H200.", "HSE06 saddle search and search for lower states, in the DFT code (257 atoms): 117 s on one H200.", "PBEsol relaxation and search for lower states of the perfect supercell, in the DFT code (256 atoms): 150 s on 32 vCPUs (AMD EPYC).", "PBEsol relaxation and search for lower states, in the DFT code (257 atoms): 536 s on 32 vCPUs (AMD EPYC).", "PBEsol saddle search and search for lower states, in the DFT code (257 atoms): 425 s on 32 vCPUs (AMD EPYC)."]}